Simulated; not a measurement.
{"formula": "BaMg5Sb4", "space_group": "P-3m1", "property": "dielectric response", "method": {"name": "r²SCAN perturbation theory for the field, and r²SCAN+rVV10 finite displacements for the vibrations, at 0 K", "program": "dft", "known_error": "In our tests against measurements, in r²SCAN, electronic permittivities of main-group and closed-shell compounds were typically 4% too high (65 crystals), and static ones from 20 to 40 were 16% off (20, mostly measured at room temperature)."}, "notes": ["In our tests on crystals that have gaps under 1.5 eV and no Pb or Bi, the electronic permittivity was up to 40% off.", "The indices and the reflectance, at normal incidence, hold well below the gap and above the vibrations, and the polarisability is by Clausius and Mossotti's relation. A single permittivity is a mean over directions, and the single index and the reflectance follow from the mean electronic permittivity. The principal indices are listed lowest first, and the birefringence is their spread.", "Tensors have x along a and y in the plane of a and b, and a Born tensor is that of the atom at its site's listed position, with a row for each direction of the field. An element's sites are numbered in the structure's order.", "The listed frequencies are harmonic, at Γ and transverse, with each degenerate set given once. Stability away from Γ wasn't calculated.", "The values leave out spin–orbit coupling.", "The remaining notes are on the crystal's structure and ground state.", "Without spin–orbit coupling, a narrow gap in r²SCAN+rVV10 of a compound of Sb, Te, Hg or Tl can be too wide as well as too narrow.", "With spin–orbit coupling a gap in r²SCAN+rVV10 is usually too narrow, so it needn't be nearer the real one than the gap without."], "values": {"static_permittivity": 21.0, "electronic_permittivity": 10.0, "ionic_permittivity": 11.0, "refractive_index": 3.16, "principal_refractive_indices": [3.124, 3.124, 3.237], "birefringence": 0.113, "reflectance_below_the_gap": 0.27, "electronic_polarisability_Å3_per_formula_unit": 51.9, "static_permittivity_tensor": [[21.6, 0, 0], [0, 21.6, 0], [0, 0, 19.9]], "electronic_permittivity_tensor": [[9.76, 0, 0], [0, 9.76, 0], [0, 0, 10.5]], "born_charges_e": [{"site": "Ba", "mean": 2.8, "tensor": [[2.3, 0, 0], [0, 2.3, 0], [0, 0, 3.81]]}, {"site": "Mg1", "mean": 2.94, "tensor": [[3.12, 0, 0], [0, 3.12, 0], [0, 0, 2.58]]}, {"site": "Mg2", "mean": 1.58, "tensor": [[1.64, 0, 0], [0, 1.64, 0], [0, 0, 1.46]]}, {"site": "Mg3", "mean": 1.94, "tensor": [[1.98, 0, 0], [0, 1.98, 0], [0, 0, 1.85]]}, {"site": "Sb1", "mean": -3.2, "tensor": [[-3.39, 0, 0], [0, -3.39, 0], [0, 0, -2.8]]}, {"site": "Sb2", "mean": -3.19, "tensor": [[-2.94, 0, 0], [0, -2.94, 0], [0, 0, -3.7]]}], "infrared_active_frequencies_cm-1": [48, 89, 90, 111, 125, 175, 220, 227, 242, 248], "permittivity_that_each_adds": [0.52, 1.93, 0.59, 3.65, 1.47, 0.87, 1.62, 0.04, 0.15, 0.18], "other_optical_frequencies_cm-1": [44, 75, 80, 122, 219, 220, 242, 257], "highest_polar_longitudinal_frequency_cm-1": 258}, "structure": {"cell": {"a": 4.663, "c": 15.387}, "sites": [["Ba", "1a", 0, 0, 0], ["Mg", "1b", 0, 0, 0.5], ["Mg", "2d", "1/3", "2/3", 0.2043], ["Mg", "2d", "1/3", "2/3", 0.6673], ["Sb", "2d", "1/3", "2/3", 0.394], ["Sb", "2d", "1/3", "2/3", 0.8554]], "relaxed_in": "r²SCAN+rVV10", "starting_structure": "a calculated one, made by putting other elements into a structure from the Materials Project or the Crystallography Open Database and relaxing it with the learned potential PET-OMat"}, "ground_state": {"method": "r²SCAN+rVV10", "program": "dft", "energy_above_hull_meV_per_atom": 12, "magnetic_order": "none"}, "notes_on_the_results": {"notes": ["Of the 11.0 that the ions add to the mean permittivity, 3.65 comes from the vibration at 111 cm⁻¹ (kinetic energy 78% Mg and 22% Sb), 1.93 from that at 89 cm⁻¹ (57% Ba, 32% Sb and 11% Mg) and 1.62 from that at 220 cm⁻¹ (85% Mg and 15% Sb). The lowest vibration that adds 0.1 or more is at 48 cm⁻¹ (55% Sb, 24% Ba and 21% Mg), and adds 0.52. The polar vibrations' mean frequency, weighted by what each adds and taken over inverse squares, is 105 cm⁻¹.", "The lowest optical vibration's kinetic energy is 85% Sb and 15% Mg, and the highest one's 86% Mg and 14% Sb.", "The structure's symmetry forbids piezoelectricity."]}, "run_times": {"this_property": ["r²SCAN+rVV10 finite-difference Γ-point phonons with their ground state (10 atoms, 72 k-points): 96 s on 16 vCPUs (AMD EPYC).", "r²SCAN DFPT permittivity and Born charges with their ground state (10 atoms, 72 k-points, 400-point k-mesh for the field's response in a reduced basis): 3.2 min on 16 vCPUs (Intel Xeon).", "Together these used 78 vCPU-minutes."]}}